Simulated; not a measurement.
{"formula": "Cd8Te7Se", "space_group": "F-43m", "property": "shifts of the vibrations at Γ with pressure", "method": {"name": "harmonic modes at Γ, from force constants by displacements in r²SCAN+rVV10, in cells with 2% less and more volume, with the shape and atoms relaxed", "program": "The DFT code, with our own scripts for the modes and their slopes", "known_error": "In our tests on 14 insulators without moments, half of 62 measured slopes, all under 10 cm⁻¹ per GPa, were met within 0.4, and nine in ten within 1.1."}, "notes": ["A Grüneisen parameter is −d ln ν/d ln V, and a slope is that times the frequency over the bulk modulus, both at zero pressure and 0 K.", "Under 50 cm⁻¹ neither a Grüneisen parameter nor a slope counts as a value, since a small error in the forces can change them much.", "In our tests, two codes' Grüneisen parameters differed by up to 0.15 for lines above 170 cm⁻¹, and mostly by up to 0.4 for those from 90 to 150, and none under 90 was compared. For a line near 90 cm⁻¹ that pressure softens fast, they were −5.9 and −4.4.", "Polar modes are taken at their transverse frequencies.", "The values leave out spin–orbit coupling.", "The remaining notes are on the crystal's structure and ground state.", "Without spin–orbit coupling, a narrow gap in r²SCAN+rVV10 of a compound of Sb, Te, Hg or Tl can be too wide as well as too narrow.", "With spin–orbit coupling a gap in r²SCAN+rVV10 is usually too narrow, so it needn't be nearer the real one than the gap without."], "caution": "The crystal's structure or ground state is in some doubt; see the notes after the results.", "structure": {"cell": {"a": 12.931}, "sites": [["Cd", "16e", 0.1254, 0.1254, 0.1254], ["Cd", "16e", 0.6201, 0.6201, 0.6201], ["Te", "4a", 0, 0, 0], ["Te", "24g", 0.5011, 0.25, 0.25], ["Se", "4b", 0.5, 0.5, 0.5]], "relaxed_in": "r²SCAN+rVV10", "starting_structure": "an ordered model of a disordered alloy, made by putting other elements into a structure from the Materials Project or the Crystallography Open Database and relaxing it with the learned potential PET-OMat"}, "values": {"highest_mode_slope_cm-1_per_GPa": 7.8, "highest_mode_gruneisen_parameter": 2.1, "least_gruneisen_parameter_of_modes_from_50_cm-1": 0.6, "modes": [{"frequency_cm-1": 27, "symmetry": "T1", "allowed_in": "neither Raman nor infrared", "gruneisen_parameter": null, "slope_cm-1_per_GPa": null, "kinetic_energy_and_motion": "Cd 53%, Te 47%"}, {"frequency_cm-1": 27, "symmetry": "T2", "allowed_in": "Raman and infrared", "gruneisen_parameter": null, "slope_cm-1_per_GPa": null, "kinetic_energy_and_motion": "Cd 56%, Te 40%"}, {"frequency_cm-1": 27, "symmetry": "E", "allowed_in": "Raman", "gruneisen_parameter": null, "slope_cm-1_per_GPa": null, "kinetic_energy_and_motion": "Cd 52%, Te 48%"}, {"frequency_cm-1": 34, "symmetry": "T1", "allowed_in": "neither Raman nor infrared", "gruneisen_parameter": null, "slope_cm-1_per_GPa": null, "kinetic_energy_and_motion": "Cd 61%, Te 39%"}, {"frequency_cm-1": 34, "symmetry": "T2", "allowed_in": "Raman and infrared", "gruneisen_parameter": null, "slope_cm-1_per_GPa": null, "kinetic_energy_and_motion": "Cd 65%, Te 24%"}, {"frequency_cm-1": 107, "symmetry": "A1", "allowed_in": "Raman", "gruneisen_parameter": 0.6, "slope_cm-1_per_GPa": 1.4, "kinetic_energy_and_motion": "Cd 60%, Te 40%"}, {"frequency_cm-1": 110, "symmetry": "T2", "allowed_in": "Raman and infrared", "gruneisen_parameter": 0.6, "slope_cm-1_per_GPa": 1.5, "kinetic_energy_and_motion": "Cd 69%, Te 28%"}, {"frequency_cm-1": 130, "symmetry": "E", "allowed_in": "Raman", "gruneisen_parameter": 1.2, "slope_cm-1_per_GPa": 3.5, "kinetic_energy_and_motion": "Cd 97%"}, {"frequency_cm-1": 131, "symmetry": "A1", "allowed_in": "Raman", "gruneisen_parameter": 1.3, "slope_cm-1_per_GPa": 3.8, "kinetic_energy_and_motion": "Cd 100%"}, {"frequency_cm-1": 134, "symmetry": "T2", "allowed_in": "Raman and infrared", "gruneisen_parameter": 1.4, "slope_cm-1_per_GPa": 4.4, "kinetic_energy_and_motion": "Te 91%"}, {"frequency_cm-1": 141, "symmetry": "T2", "allowed_in": "Raman and infrared", "gruneisen_parameter": 1.8, "slope_cm-1_per_GPa": 5.8, "kinetic_energy_and_motion": "Te 53%, Cd 47%; stretches Cd–Te"}, {"frequency_cm-1": 141, "symmetry": "T1", "allowed_in": "neither Raman nor infrared", "gruneisen_parameter": 2.1, "slope_cm-1_per_GPa": 6.8, "kinetic_energy_and_motion": "Te 56%, Cd 44%; stretches Cd–Te"}, {"frequency_cm-1": 147, "symmetry": "E", "allowed_in": "Raman", "gruneisen_parameter": 1.8, "slope_cm-1_per_GPa": 6.1, "kinetic_energy_and_motion": "Cd 50%, Te 50%; stretches Cd–Te"}, {"frequency_cm-1": 148, "symmetry": "T2", "allowed_in": "Raman and infrared", "gruneisen_parameter": 1.8, "slope_cm-1_per_GPa": 6.1, "kinetic_energy_and_motion": "Te 54%, Cd 46%; stretches Cd–Te"}, {"frequency_cm-1": 148, "symmetry": "A1", "allowed_in": "Raman", "gruneisen_parameter": 1.8, "slope_cm-1_per_GPa": 6.0, "kinetic_energy_and_motion": "Te 60%, Cd 40%; stretches Cd–Te"}, {"frequency_cm-1": 152, "symmetry": "T2", "allowed_in": "Raman and infrared", "gruneisen_parameter": 1.8, "slope_cm-1_per_GPa": 6.3, "kinetic_energy_and_motion": "Te 59%, Cd 40%; stretches Cd–Te"}, {"frequency_cm-1": 152, "symmetry": "T1", "allowed_in": "neither Raman nor infrared", "gruneisen_parameter": 1.9, "slope_cm-1_per_GPa": 6.7, "kinetic_energy_and_motion": "Te 58%, Cd 42%; stretches Cd–Te"}, {"frequency_cm-1": 162, "symmetry": "T2", "allowed_in": "Raman and infrared", "gruneisen_parameter": 2.1, "slope_cm-1_per_GPa": 7.8, "kinetic_energy_and_motion": "Se 72%, Cd 25%; stretches Cd–Se"}], "bulk_modulus_GPa": 44}, "ground_state": {"method": "r²SCAN+rVV10", "program": "dft", "energy_above_hull_meV_per_atom": 7, "magnetic_order": "none"}, "notes_on_the_results": {"notes": ["A separate calculation of its harmonic spectrum, by frozen waves, found no imaginary mode at its own wavevectors.", "The remaining notes are on the crystal's structure and ground state.", "The ground state's band edges weren't searched for again with spin–orbit coupling, so its gap with that may be too wide."]}, "run_times": {"this_property": ["r²SCAN+rVV10 relaxation in a fixed cell, 3 runs (16 atoms, 4×4×4 k-mesh): from 9 s (1 step) to 19 s (3 steps) on 16 vCPUs (AMD EPYC), summing to 46 s.", "r²SCAN+rVV10 finite-difference Γ-point phonons with their ground state, 4 runs (16 atoms): from 2.2 min (4×4×4 k-mesh) to 7.3 min (6×6×6 k-mesh) on 16 vCPUs (AMD EPYC), summing to 23 min.", "Together these used 6.2 vCPU-hours."]}}